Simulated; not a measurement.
{"film": "amorphous In–Ga–Zn oxide (In:Ga:Zn = 1:3:2)", "defect": "an oxygen vacancy", "method": "Plane-wave PAW DFT in VASP 6.6.1, with the potentials In_d, Ga_d_GW, Zn, O and H, at 450 eV, in a periodic amorphous cell of about 72 metal atoms, made self-consistent at the one k-point (¼, ¼, ¼). Each run begins with a rough one in PBEsol, which in a charged cell gives a BRMIX warning, as it starts from neutral atoms. Every run is a single point at a structure that r²SCAN relaxed in our DFT code, in a cell that a learned potential had quenched. A defect's structure is a minimum from a search about one site. It needn't be the lowest there, nor its charge the stable one. The cell has one defect for about 100 O, and a uniform background cancels any charge. Its O are matched to the perfect film's by the least movement, which also names any vacant site, and a distance from the defect is from the nearest of that site and its H. r²SCAN and LAK are meta-GGAs, and HSE06 is a screened hybrid. A quadrupole coupling, as NMR sees it, is C_Q = eQV_zz/h, where V_zz is the largest principal value in size of the electric field gradient at the nucleus, with the atoms at rest and no spin. η is that tensor's asymmetry, from 0 to 1, and near 1 the sign of C_Q means little. Q is 2.85783 for ²H, −25.58 for ¹⁷O, 772 for ¹¹⁵In, 107 for ⁷¹Ga and 122 for ⁶⁷Zn, in mb (Pyykkö, Mol. Phys. 116, 1328, 2018), the last good to 8%. The cores are frozen, so their polarisation is left out. The atoms described are any H, any hydroxyl's O, the nearest metal to any H on metal and, where electrons are trapped, the nearby metal or pair of metals whose spheres gain most s electrons in r²SCAN. Beside an H, those must also match the metals that hold the electrons in our DFT code. If that leaves no O or no metal, the most changed one is added, which is that within 4 Å whose 1s level the defect moves most, up or down. In, Ga and Zn count as bonded to O within 2.65, 2.35 and 2.5 Å, and to H within 2.45, 2.2 and 2.25, and H to O within 1.3.", "film's_making": "The film is modelled by 8 cubic, periodic and stoichiometric cells of 168 atoms, with no surface and no hydrogen of their own. A learned potential cooled each from a melt, at 10 K/ps from 1,900 to 700 K, at no pressure. r²SCAN relaxed the cells to zero pressure, though a cube keeps a shear stress of about 1 GPa, and aged them: it put a vacancy (neutral, and +2) or a proton at each O, or a hydride beside each metal atom, relaxed, undid that and relaxed again, and kept any form that was over 0.04 eV lower with no O–O or metal–metal bond. A wider search can still find lower ones. A sputtered or ALD film isn't made so, and its structure may differ.", "known_errors": "Against PySCF's r²SCAN with all electrons in 11 small molecules, the gradients at In, Ga and Zn were on average 10 to 12% too small with the usual potentials, and 2 to 4% with semicore ones, which free the next s and p shells. With either they were about 4% too small at O, and 3% too large at H. In four cells of amorphous InGaZnO₄, semicore potentials raised In's by 10%, Ga's by 9% and Zn's by 4%. No value here is corrected for that. In five defects' cells with the usual potentials, a cutoff of 600 eV or four k-points moved an element's in r²SCAN by under 1% on average. No larger cell was tried, and no second code has repeated a film.", "lab_check": "Against seven measured couplings of Zn, Ga and O in crystalline oxides and hydroxides, r²SCAN's median miss was 20%, which misses our bar of 15%, LAK's 20% and HSE06's 18%. r²SCAN's were 20 to 26% too small at three Ga, 43% at the one Zn, and up to 17% too large at three O. With semicore potentials, which we tried afterwards, its median miss was 18%. We found none at In or H, or in a film.", "series": "Quadrupole couplings: oxygen vacancies in amorphous In–Ga–Zn oxide (In:Ga:Zn = 1:3:2)", "cell": {"name": "cell 8, site 94", "atoms_with_no_defect": "In12 Ga36 Zn24 O96", "side_Å": 12.84, "film's_density_g/cm³": 5.48}, "charge": "+2", "metals_about_the_vacant_site_in_the_perfect_film": "InGa2", "atoms_within_4_Å_of_the_defect_or_described_below,_by_their_numbers_in_this_cell,_xyz_in_Å": "the vacant site: 0.00 0.00 0.00; O 83: -1.73 0.56 0.21; In 1: -1.38 -0.29 -1.75; Ga 25: -0.84 2.18 0.66; O 164: -0.33 2.13 -1.47; O 161: -0.79 -1.63 1.95; Ga 47: -1.68 -0.01 2.25; O 152: -0.79 -2.37 -1.37; O 124: 0.41 -0.31 -2.82; Ga 43: 2.89 -0.38 0.09; O 79: 2.15 -1.95 -0.49; O 165: 2.49 0.55 1.62; O 106: 2.69 1.11 -0.91; Zn 56: 1.39 1.28 -2.39; Zn 49: -1.26 -2.84 0.55; O 132: -1.08 1.76 2.43; Zn 52: 1.24 -2.08 -2.25; O 92: 0.74 3.16 0.73; O 100: -3.49 -0.56 -1.27; Ga 30: -3.89 0.57 0.23; Ga 34: -1.98 2.93 -1.77; In 5: 2.91 2.60 0.79", "nuclei": [{"nucleus": "¹⁷O of atom 164", "is": "the most changed O within 4 Å", "neighbours_(and_how_many_O_each_metal_has)": "Ga at 1.87 Å (4 O), Zn at 2.13 Å (5 O), Ga at 2.19 Å (5 O), In at 2.26 Å (6 O)", "from_the_defect_Å": 2.6, "in_the_perfect_film": "Ga at 1.96 Å (5 O), Zn at 2.04 Å (5 O), In at 2.11 Å (6 O), Ga at 2.16 Å (5 O)", "moved_from_there_Å": 0.19, "in_the_perfect_film_in_r²SCAN": {"C_Q_MHz": -3.05, "η": 0.7}, "C_Q_MHz": {"r²SCAN": -3.74, "LAK": -3.64, "HSE06": -3.79}, "η": {"r²SCAN": 0.31, "LAK": 0.3, "HSE06": 0.34}}, {"nucleus": "⁷¹Ga of atom 34", "is": "the most changed metal within 4 Å", "neighbours": "O at 1.81, 1.85, 1.87 and 1.88 Å; nearest metal Ga at 2.79 Å", "from_the_defect_Å": 3.96, "in_the_perfect_film": "O at 1.85, 1.86, 1.92, 1.96 and 1.98 Å; nearest metal Ga at 2.85 Å", "moved_from_there_Å": 0.23, "in_the_perfect_film_in_r²SCAN": {"C_Q_MHz": 6.5, "η": 0.47}, "C_Q_MHz": {"r²SCAN": -22.4, "LAK": -22.6, "HSE06": -23.7}, "η": {"r²SCAN": 0.27, "LAK": 0.26, "HSE06": 0.26}}], "other_atoms_within_4_Å": {"columns": "the atom (and its neighbours), its distance from the defect in Å, C_Q in MHz in the perfect film in r²SCAN, the same here in r²SCAN, LAK and HSE06, and η here in r²SCAN", "rows": ["O 83 (InGa3) 1.83 3.13 1.63 1.55 1.73 0.46", "In 1 (5 O, was 6 O) 2.25 253 -256 -253 -271 0.76", "Ga 25 (5 O) 2.43 16.5 22.9 22.9 23.6 0.32", "O 161 (Ga2Zn) 2.66 4.79 3.64 3.26 3.88 0.39", "Ga 47 (5 O, was 4 O) 2.81 21.4 14.0 14.0 14.5 0.95", "O 152 (InGaZn2) 2.86 2.40 -2.35 -2.24 -2.48 0.68", "O 124 (In2Zn2) 2.87 -1.64 -1.84 -1.71 -1.94 0.39", "Ga 43 (4 O) 2.92 13.4 19.3 19.4 20.1 0.96", "O 79 (Ga2Zn) 2.94 5.57 5.41 4.99 5.65 0.09", "O 165 (In2Ga) 3.02 5.16 4.57 4.14 4.85 0.69", "O 106 (InGaZn2) 3.05 -2.57 1.98 1.91 2.04 0.62", "Zn 56 (5 O) 3.05 13.7 -17.9 -18.3 -18.4 0.84", "Zn 49 (4 O) 3.15 14.4 14.5 14.6 14.7 0.52", "O 132 (InGa2) 3.19 4.64 3.92 3.58 4.18 0.65", "Zn 52 (4 O) 3.30 -22.7 26.7 27.2 27.0 0.66", "O 92 (In2Ga2) 3.33 3.73 3.10 2.96 3.16 0.25", "O 100 (InGa2) 3.75 4.93 5.36 5.08 5.52 0.72", "Ga 30 (5 O) 3.94 24.1 -16.7 -16.8 -17.4 0.76", "In 5 (6 O) 3.98 -195 -181 -179 -193 0.63"]}, "run_times": ["r²SCAN ground state, with core levels and field gradients, in VASP, 2 runs (167 to 168 atoms): 801 to 898 s each on 16 vCPUs (AMD EPYC, Intel Xeon).", "LAK ground state, with core levels and field gradients, in VASP (167 atoms): 837 s on 16 vCPUs (AMD EPYC).", "HSE06 ground state, with core levels and field gradients, in VASP (167 atoms): 3,843 s on 16 vCPUs (AMD EPYC)."]}